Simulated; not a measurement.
{"formula": "NaAgF5", "space_group": "C2/c", "property": "orbital make-up of the electronic states", "method": {"name": "r²SCAN, with Löwdin's projections of the states", "program": "our DFT code", "known_error": "In our tests on 61 crystals, our DFT code and VASP agreed within 0.05 eV on a centre and 1 point on a share nine times in ten, but another choice of orbitals often changes a share by 10 to 60% of itself, and typically moves a centre by 0.1 eV, or by 0.3 for an early metal's d and 0.7 for a metal's p."}, "notes": ["Our DFT code projects the states on free atoms' orbitals, made orthogonal by Löwdin's method, and our own script averages over energy, so counts and shares are approximate.", "A shell's centre is the mean energy of the middle 80% of its filled states, over all its element's atoms, and its marks are the means around their 10% and 90% points. Its count includes its share of the bonds, so a formally empty shell has one too.", "What a shell has below the lowest energy that is counted, as in the 2s bands of N, O and F, is left out, so its count can be short.", "Energies are from the Fermi level, and states are counted down to −12 eV. A shell may have gaps between its marks, so its centre is a mean and needn't be a level. Weight in a distant band can pull a mark far out, and the centre too.", "Densities of states are of both spins, and are converged to about 5%, except beside narrow peaks and in dips. Those at the Fermi level are averaged over about 0.1 eV, so beside a steep edge they take in its tail.", "The rest of the states lies in shells that aren't named, such as most elements' outer s, or in no orbital, as between the atoms. Most metals' empty p shells aren't projected on, so their neighbours' counts and shares take in part of that weight.", "The remaining notes are on the crystal's structure and ground state.", "The crystal's structure is within 0.1 Å of space group Immm."], "caution": "The crystal's structure or ground state is in some doubt; see the notes after the results.", "structure": {"cell": {"a": 9.209, "b": 6.368, "c": 8.219, "beta": 116.47}, "sites": [["Na", "4e", 0, 0.4993, 0.25], ["Ag", "4a", 0, 0, 0], ["F", "4e", 0, 0.0015, 0.25], ["F", "8f", 0.0038, 0.3012, 0.001], ["F", "8f", 0.2303, 0.0056, 0.615]], "relaxed_in": "r²SCAN", "starting_structure": "a calculated one from the Alexandria database"}, "values": {"filled_shells": {"Ag 4d": {"electrons_per_atom": 8.5, "centre_eV": -5.07, "lower_mark_eV": -6.8, "upper_mark_eV": -1.4}, "F 2p": {"electrons_per_atom": 5.5, "centre_eV": -2.61, "lower_mark_eV": -5.6, "upper_mark_eV": -1.3}}, "states_at_the_fermi_level_per_eV_per_atom": 0.051, "mean_states_per_eV_per_atom_in_ranges_from_the_fermi_level": {"−1.5 to 0 eV": 0.47, "−0.3 to 0 eV": 0.068, "0 to 0.3 eV": 0.076, "0 to 1.5 eV": 0.29}, "shares_at_the_fermi_level_percent": {"F 2p": 55, "Ag 4d": 41, "the rest": 3}, "states_at_the_fermi_level_per_eV_per_atom_of_its_element": {"Ag 4d": 0.15, "F 2p": 0.039}}, "ground_state": {"method": "r²SCAN", "program": "our DFT code", "energy_above_hull_meV_per_atom": 19, "magnetic_order": "none"}, "notes_on_the_results": {"notes": ["Within 1.5 eV of the Fermi level the density of states, per eV and atom and averaged over about 0.1 eV, is highest (2.26) at −1.25 eV. It stays above half of that from −1.38 to −1.12 eV. Within 1.5 eV of the Fermi level it is lowest (0.051) at the Fermi level.", "The remaining notes are on the crystal's structure and ground state.", "The crystal's relaxation moved far from the starting structure.", "The ground state's bands, in r²SCAN, touch or overlap only slightly, and that functional can close a real gap."]}, "run_times": {"this_property": ["Our DFT code, r²SCAN single point with density of states (14 atoms, 8×8×8 k-mesh, 14×14×14 k-mesh for the density of states): 38 s on 16 vCPUs (AMD EPYC)."]}}